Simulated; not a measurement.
{"formula": "HfTi2Ir", "space_group": "Immm", "property": "Mössbauer parameters", "of": {"nucleus": "193Ir"}, "method": {"name": "r²SCAN", "program": "dft", "known_error": "These runs use the DFT code's usual PAW data, as the ground state did."}, "notes": ["The hyperfine field rests on the calculated magnetic order, leaves out its orbital and dipolar parts, which can be as large, and isn't given as a value. It has hardly been tested at this nucleus, and may be several times off.", "Spin–orbit coupling is left out, which can move the gradients at and beside Hf and Ir. In our tests it moved some heavy elements' by next to nothing, and Bi's in Bi₂Se₃ by over half.", "The gradients are those of the magnetic state, whose order, uneven filling of the orbitals or slight distortion can give a site a gradient or an asymmetry that the structure's symmetry forbids.", "The remaining notes are on the crystal's structure and ground state.", "r²SCAN can give a metal moments that are too large, or that the real one lacks, and can choose the wrong order."], "values": {"sites": {"Ir": {"isomer_shift_mm_per_s": 1.82, "quadrupole_splitting_mm_per_s": 3.43, "Vzz_1e21_V_per_m2": 22.1, "asymmetry": 0.2, "Vzz_axis": "along a", "contact_hyperfine_field_T": null}}}, "structure": {"cell": {"a": 3.26, "b": 4.444, "c": 9.446}, "sites": [["Hf", "2a", 0, 0, 0], ["Ti", "4j", 0.5, 0, 0.2669], ["Ir", "2c", 0.5, 0.5, 0]], "relaxed_in": "r²SCAN", "starting_structure": "a calculated one from the Alexandria database"}, "ground_state": {"method": "r²SCAN", "program": "dft", "energy_above_hull_meV_per_atom": 39, "magnetic_order": "antiferromagnetic"}, "notes_on_the_results": {"notes": ["The parameters are for atoms at rest. Velocities are for the γ ray of 73 keV. The splitting has the sign of eQVzz, for the ground level's tabulated quadrupole moment Q of +751 mb (Stone, IAEA, INDC(NDS)-0833, 2021).", "At Ir the calculation gives a contact hyperfine field of zero.", "By Löwdin's projections in the DFT code, Ir's d orbitals hold 7.97 electrons, and dxy + dx²−y² − (dxz + dyz)/2 − dz² is −0.03, with z along the axis of Vzz. These counts move charge from anions to cations, so they compare only between sites with like neighbours, and to about 0.03 electron. A positive imbalance makes Vzz more positive, but uneven p orbitals, which aren't counted, often outweigh it.", "The isomer shift is against Ir metal, from the density at the nucleus by a straight line that is fitted to the measured shifts of 7 sites. So few sites make the known error itself unsure, and five of them are complex ions, which we calculated in salts of our own choice."]}, "run_times": {"this_property": ["r²SCAN single point with electric field gradients (8 atoms, 2,808 k-points, spin-polarised): 4.8 min on 16 vCPUs (Intel Xeon).", "r²SCAN single point with electric field gradients on a coarser k-mesh as a check (8 atoms, 1,400 k-points, spin-polarised): 5.3 min on 4 vCPUs (Intel Xeon).", "r²SCAN single point (8 atoms, 1,536 k-points, spin-polarised): 50 s on 16 vCPUs (AMD EPYC).", "Together these used 1.9 vCPU-hours."]}}